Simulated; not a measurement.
{"formula": "MgCrPt6", "space_group": "P4/mmm", "property": "altermagnetism and spin splitting", "method": {"name": "r²SCAN", "program": "dft", "known_error": "Its classing of a given order agreed with a second analysis for all 137 antiferromagnets in our tests, so it is as sure as the calculated order and structure."}, "notes": ["The values leave out spin–orbit coupling.", "The remaining notes are on the crystal's structure and ground state.", "r²SCAN can give a metal moments that are too large, or that the real one lacks, and can choose the wrong order."], "structure": {"cell": {"a": 3.908, "c": 7.845}, "sites": [["Mg", "1a", 0, 0, 0], ["Cr", "1b", 0, 0, 0.5], ["Pt", "1c", 0.5, 0.5, 0], ["Pt", "1d", 0.5, 0.5, 0.5], ["Pt", "4i", 0, 0.5, 0.254]], "relaxed_in": "r²SCAN", "starting_structure": "a calculated one from the Open Quantum Materials Database"}, "values": {"is_altermagnet": false, "largest_spin_moment_within_a_sphere_μB": 3.08}, "ground_state": {"method": "r²SCAN", "program": "dft", "energy_above_hull_meV_per_atom": 0, "magnetic_order": "antiferromagnetic"}, "notes_on_the_results": {"notes": ["In the calculated order, spins are parallel out to 7.82 Å, and opposed in all of the Cr–Cr pairs at 7.84 Å and in none at 8.74 Å. The real crystal's pattern can be another.", "It isn't an altermagnet, since a translation takes one spin's atoms to the other's, which makes the two spins' bands the same at every k-point. None of the orders that were searched is one."]}}